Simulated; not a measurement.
{"title": "On fluorinated anatase TiO₂(101), with 10.3 F per nm², one Ti atom takes 4 Cl in exchange for the surface's halide", "sort": "ligand exchange", "process": "A model of a step in thermal atomic layer etching. Materials and reagents are varied systematically, so this pair needn't be a known or workable etch.", "surface": "fluorinated anatase TiO₂(101), with 10.3 F per nm². The reacting atom is one of the top Ti atoms, chosen for its bonds to F. It starts with 4 O and 2 F as neighbours, of which 1 F is terminal.", "notation": "Each energy is that of its equation's right side less the left, so it's negative where energy is released. What isn't in square brackets is a gas.", "series": [{"series": "On fluorides and fluorinated surfaces, a metal atom takes 4 Cl in exchange for the surface's halide", "what_changes": "the surface", "here": "fluorinated anatase TiO₂(101), with 10.3 F per nm²"}, {"series": "On fluorinated anatase TiO₂(101), with 10.3 F per nm², one Ti atom takes 4 of an anionic ligand in exchange for the surface's halide", "what_changes": "the ligand", "here": "Cl"}, {"series": "On fluorinated anatase TiO₂(101), with 10.3 F per nm², one Ti atom takes one Cl after another", "what_changes": "their number", "here": 4}, {"series": "On fluorides and fluorinated surfaces, a metal atom takes as many Cl as its valence", "what_changes": "the surface", "here": "fluorinated anatase TiO₂(101), with 10.3 F per nm²"}], "method": {"slab": "The slab was cut from the bulk crystal, with 4 corrugated layers, of which the lowest is held. Some of the top layer's O were each exchanged for two F, at places that were sought with the learned potential PET-MAD and ranked in r²SCAN+rVV10. Its back has the same ending, which is held too. For this record DFT relaxed all but the 42 held atoms of the slab's 156 (Ti₄₈O₈₄F₂₄), in a periodic cell of 11.33 by 10.25 Å at 90° (1.16 nm²) that is 35 Å high.", "dft": "Plane-wave PAW DFT in our DFT code, with a cutoff of 570 eV (around which the plane waves fade out), a 2×2 mesh of k-points shifted from Γ by 0.5 and 0.5 of a step, Gaussian smearing of 0.02 eV and a dipole correction. Each gas is one molecule in a box, at the same cutoff. Structures were converged on r²SCAN+rVV10's own forces, to 0.03 eV/Å unless a doubt says otherwise, by our optimiser, in which a learned potential only chooses the next point. Each energy is then a single point with a search for lower electronic states, magnetic ones included. The values in HSE06-D3(BJ), rev-vdW-DF2, RPBE and ωB97M-V are such single points on r²SCAN+rVV10's structures, and not those methods' own minima or saddles. RPBE has no dispersion term, so can put a state that dispersion binds, as it does a large adsorbed molecule, far too high.", "search": "Each changed surface was searched with the potential PET-MAD-S 1.6, learned from r²SCAN without spin, with D3(BJ) added, in 432 to 576 relaxations from random starts, short hot dynamics, ligands placed anew and hops of anions. Only forms in which every ligand is whole and bonded to the reacting atom, and no other metal atom has moved by over 1.6 Å, were counted. Those counts include a deeper search, from new starts and with more moves of anions, for the surface with 3 Cl on its Ti atom and 3 F fewer, the surface with 4 Cl on its Ti atom and 4 F fewer and the surface without its Ti atom and 4 F. The vacancy was also searched without the limit on moves, which found nothing over 0.1 eV below the given form. More starts were then made from these states' forms and their relatives' (with other ligands, or more or fewer, on this slab or a like one), and most were first relaxed and ranked with a second learned potential. Such a start led DFT to the given form of [the surface without its Ti atom and 4 F]. This record's counts and times leave out that ranking, and the starts that weren't kept. Molecules' shapes and spins were searched with the learned potential OrbMol-v2. DFT relaxed the lowest one or few of each, and its own lowest is given. A lower form may exist."}, "known_errors": ["This sort missed our check against the temperatures at which chlorosilanes and TiCl₄ begin to etch fluoride powders, which tests only an order. Over 17 cases, the energy of an atom's whole removal from one flat face in r²SCAN+rVV10 put 28 of 38 like pairs (74%) in the measured order, where the mark was 75% and chance gives 50%. Those cases rest on seven slabs, and no other ligand or sort of surface was tested.", "A search with twice the effort and another seed led DFT to a form of one of the changed surfaces over 0.1 eV lower in 11 of 46 repeated cases (by up to 1.33 eV). Those repeats were made without any deeper search. On halides, slabs with 1.5 to 2.1 times the atoms changed 12 cases' energies by 0.076 eV on average (2.1% of their mean size), and by at most 0.22. VASP, on the same structures and where it found the same total moments, changed 26 cases' energies by 0.035 eV on average (1.3% of their mean size), and by at most 0.18. A finer k-mesh changed 24 cases' energies by 0.007 eV on average (0.2% of their mean size), and by at most 0.08.", "With two or more ligands on the atom, one search alone can miss a far lower form. ", "Molecules and crystals passed our check of the changes between like cases, against measured or tabulated enthalpies, which include the vibrations that these energies lack. r²SCAN+rVV10's mean errors, with their shares of the enthalpies' mean size, were 0.17 eV (5%) for 19 sublimations of halides, 0.10 eV (9%) for 13 gaseous dimers and adducts, 0.31 eV (33%) for 9 gas reactions that each exchange two to four F for Cl (half of it from InF₃ alone) and 0.33 eV (35%) for 4 reactions that form gaseous acetylacetonates. In the first two groups its values mostly lie above the enthalpies. On r²SCAN+rVV10's structures the four shares were 4, 8, 50 and 52% in HSE06-D3(BJ); 11, 10, 39 and 46% in rev-vdW-DF2; 43, 42, 41 and 53% in RPBE; 4, 5, 35 and 24% in ωB97M-V.", "Energies are electronic ones, extrapolated to no smearing, with no zero-point, thermal or entropy terms and no spin–orbit coupling. They hold for this slab and coverage, and the slab's size wasn't varied for this case.", "These are differences between minima. No barrier was calculated, nor any decomposition of the ligands, and each gas is the one written molecule, though some would condense or form larger ones."], "values": [{"quantity": "energy to take up the last ligand from its acid", "definition": "[the surface with 3 Cl on its Ti atom and 3 F fewer] + HCl → [the surface with 4 Cl on its Ti atom and 4 F fewer] + HF", "eV": {"r²SCAN+rVV10": 0.33, "HSE06-D3(BJ)": 0.14, "rev-vdW-DF2": 0.28, "RPBE": 0.4, "ωB97M-V": 0.32}, "agreement": "The 4 methods with dispersion agree on the sign, and span 0.19 eV, or 58% of r²SCAN+rVV10's value. RPBE, without dispersion, has the same sign as r²SCAN+rVV10."}, {"quantity": "energy for the atom to leave with its ligands", "definition": "[the surface with 4 Cl on its Ti atom and 4 F fewer] → [the surface without its Ti atom and 4 F] + TiCl₄", "eV": {"r²SCAN+rVV10": 1.96, "HSE06-D3(BJ)": 2.21, "rev-vdW-DF2": 1.54, "RPBE": -0.08, "ωB97M-V": 2.02}, "agreement": "The 4 methods with dispersion agree on the sign, and span 0.67 eV, or 34% of r²SCAN+rVV10's value. RPBE, without dispersion, has the opposite sign to r²SCAN+rVV10."}, {"quantity": "energy for the atom to leave as its plain halide", "definition": "[the starting surface] → [the surface without its Ti atom and 4 F] + TiF₄", "eV": {"r²SCAN+rVV10": 3.5, "HSE06-D3(BJ)": 3.53, "rev-vdW-DF2": 2.78, "RPBE": 1.11, "ωB97M-V": 3.47}, "agreement": "The 4 methods with dispersion agree on the sign, and span 0.75 eV, or 21% of r²SCAN+rVV10's value. RPBE, without dispersion, has the same sign as r²SCAN+rVV10."}, {"quantity": "energy of the whole removal from this site", "definition": "[the starting surface] + 4 HCl → [the surface without its Ti atom and 4 F] + TiCl₄ + 4 HF", "eV": {"r²SCAN+rVV10": 4.4, "HSE06-D3(BJ)": 4.2, "rev-vdW-DF2": 3.68, "RPBE": 2.13, "ωB97M-V": 4.49}, "agreement": "The 4 methods with dispersion agree on the sign, and span 0.81 eV, or 18% of r²SCAN+rVV10's value. RPBE, without dispersion, has the same sign as r²SCAN+rVV10."}, {"quantity": "energy to take up the last ligand from another reagent", "definition": "[the surface with 3 Cl on its Ti atom and 3 F fewer] + SiCl₄ → [the surface with 4 Cl on its Ti atom and 4 F fewer] + SiFCl₃", "eV": {"r²SCAN+rVV10": -0.22, "HSE06-D3(BJ)": -0.29, "rev-vdW-DF2": -0.2, "RPBE": -0.06, "ωB97M-V": -0.2}, "agreement": "The 4 methods with dispersion agree on the sign, and span 0.09 eV, or 41% of r²SCAN+rVV10's value. RPBE, without dispersion, has the same sign as r²SCAN+rVV10."}, {"quantity": "energy of the whole removal from this site by that reagent", "definition": "[the starting surface] + 4 SiCl₄ → [the surface without its Ti atom and 4 F] + TiCl₄ + 4 SiFCl₃", "eV": {"r²SCAN+rVV10": 2.23, "HSE06-D3(BJ)": 2.46, "rev-vdW-DF2": 1.77, "RPBE": 0.28, "ωB97M-V": 2.4}, "agreement": "The 4 methods with dispersion agree on the sign, and span 0.69 eV, or 31% of r²SCAN+rVV10's value. RPBE, without dispersion, has the same sign as r²SCAN+rVV10."}], "notes": ["In the search for the surface with 3 Cl on its Ti atom and 3 F fewer, the learned potential met a form 1.48 eV below its own lowest, in which a ligand was no longer bonded to the reacting atom, and which DFT didn't calculate. That form was passed over, so the state may be metastable.", "With 3 Cl, 1 of the surface's own O has changed site. That state's energy includes this, on which the methods can differ much.", "With 3 Cl, the Ti atom has moved 3.9 Å from its site, and is already partly removed.", "In the search for the surface with 4 Cl on its Ti atom and 4 F fewer, the learned potential met a form 1.35 eV below its own lowest, in which a ligand was no longer bonded to the reacting atom, and which DFT didn't calculate. That form was passed over, so the state may be metastable.", "With 4 Cl, 1 of the surface's own O has changed site. That state's energy includes this, on which the methods can differ much.", "With 4 Cl, the Ti atom has moved 3.9 Å from its site, and is already partly removed.", "Around the vacancy, 1 of the surface's own O has changed site. That state's energy includes this, on which the methods can differ much."], "states": {"about": "All of these are r²SCAN+rVV10's, unless a key names another method. An atom's number is its place in the cell, and a bonded neighbour is any atom within about 1.3 times the sum of the covalent radii. A slab's gap and edges are those of the whole thin slab at its k-points, surface states and underside included, so they aren't the material's own. Those points omit Γ, so they can overstate even the slab's gap, and serve only to compare states. Where a molecule has no bound empty level, its LUMO is a state of its box. The dipole is the whole cell's, and is positive where its positive end is on top. Numbers differ from state to state. Positions are those of the reacting atom, its ligands and their bonded neighbours, or of the atoms around a vacancy, with the vacuum along +z.", "each": [{"state": "the starting surface", "formula": "Ti₄₈O₈₄F₂₄", "bonded_neighbours_Å": {"Ti144": "F156 1.75, F150 1.99, O138 1.93, O137 1.93, O131 1.97, O118 2.07"}, "bonds_that_tie_it_to_the_surface_Å": {"Ti144": [1.93, 1.93, 1.97, 1.99, 2.07]}, "bader_charges_e": {"Ti144": 2.42}, "gap_eV": {"r²SCAN+rVV10": 2.98, "HSE06-D3(BJ)": 4.13}, "band_edges_from_the_vacuum_eV": {"r²SCAN+rVV10": {"highest_filled": -9.61, "lowest_empty": -6.63}, "HSE06-D3(BJ)": {"highest_filled": -10.48, "lowest_empty": -6.35}}, "dipole_e_Å": -0.02, "positions_Å": "O118 7.54 7.32 17.61; O131 7.54 4.38 18.50; O137 9.43 5.88 19.04; O138 5.65 5.88 19.03; Ti144 7.54 6.17 19.33; F150 7.54 8.07 19.91; F156 7.54 5.75 21.02"}, {"state": "the surface with 3 Cl on its Ti atom and 3 F fewer", "formula": "Ti₄₈O₈₄Cl₃F₂₁", "other_starts_relaxed_by_dft_lie_higher_by_eV": [0.06, 0.19, 0.35, 0.45, 0.57, 0.58], "bonded_neighbours_Å": {"Ti144": "O130 1.79, F147 1.91, Cl155 2.18, Cl154 2.28, Cl156 2.50"}, "bonds_that_tie_it_to_the_surface_Å": {"Ti144": [1.79, 1.91]}, "ligands'_bonds_to_metal_atoms_Å": ["Cl: Cl154–Ti124 2.79, Cl154–Ti144 2.28", "Cl: Cl155–Ti144 2.18", "Cl: Cl156–Ti140 2.45, Cl156–Ti144 2.50"], "rise_from_its_starting_place_Å": 1.95, "bader_charges_e": {"Ti144": 2.21, "Cl154": -0.56, "Cl155": -0.47, "Cl156": -0.6, "sum over the ligands": -1.63}, "gap_eV": {"r²SCAN+rVV10": 2.82, "HSE06-D3(BJ)": 3.87}, "dipole_e_Å": 0.45}, {"state": "the surface with 4 Cl on its Ti atom and 4 F fewer", "formula": "Ti₄₈O₈₄Cl₄F₂₀", "other_starts_relaxed_by_dft_lie_higher_by_eV": [0.25, 0.25, 0.38, 0.43, 0.49, 0.53], "bonded_neighbours_Å": {"Ti144": "O130 1.80, Cl154 2.19, Cl155 2.27, Cl153 2.38, Cl156 2.47"}, "bonds_that_tie_it_to_the_surface_Å": {"Ti144": [1.8]}, "ligands'_bonds_to_metal_atoms_Å": ["Cl: Cl153–Ti139 2.52, Cl153–Ti144 2.38", "Cl: Cl154–Ti144 2.19", "Cl: Cl155–Ti124 2.91, Cl155–Ti144 2.27", "Cl: Cl156–Ti140 2.43, Cl156–Ti144 2.47"], "rise_from_its_starting_place_Å": 2.08, "bader_charges_e": {"Ti144": 2.14, "Cl153": -0.59, "Cl154": -0.48, "Cl155": -0.56, "Cl156": -0.58, "sum over the ligands": -2.21}, "gap_eV": {"r²SCAN+rVV10": 2.69, "HSE06-D3(BJ)": 3.69}, "band_edges_from_the_vacuum_eV": {"r²SCAN+rVV10": {"highest_filled": -8.65, "lowest_empty": -5.96}, "HSE06-D3(BJ)": {"highest_filled": -9.29, "lowest_empty": -5.6}}, "dipole_e_Å": 0.42, "positions_Å": "Ti124 7.54 9.10 18.18; O130 3.93 8.14 19.96; Ti139 5.68 11.35 19.07; Ti140 3.88 6.18 19.12; Ti144 5.00 8.20 21.41; Cl153 5.36 10.55 21.45; Cl154 4.33 8.32 23.49; Cl155 7.15 7.85 20.78; Cl156 4.36 5.81 21.48"}, {"state": "HCl", "formula": "HCl", "bonded_neighbours_Å": {"H1": "Cl2 1.28"}, "bader_charges_e": {"H1": 0.29, "Cl2": -0.29}}, {"state": "HF", "formula": "HF", "bonded_neighbours_Å": {"H1": "F2 0.92"}, "bader_charges_e": {"H1": 0.72, "F2": -0.72}}, {"state": "the surface without its Ti atom and 4 F", "formula": "Ti₄₇O₈₄F₂₀", "other_starts_relaxed_by_dft_lie_higher_by_eV": [0.09, 0.11, 0.27], "bonded_neighbours_Å": {"F151": "Ti123 1.98, Ti141 2.00", "O138": "Ti121 1.79, Ti140 1.85", "O118": "Ti124 1.79, Ti108 1.86", "O131": "Ti123 1.77, Ti121 1.84", "Ti123": "O131 1.77, O111 1.88, O115 1.97, O130 2.08, F151 1.98, F147 1.98", "Ti124": "O114 1.78, O118 1.79, O129 1.93, O127 1.93, O135 2.14", "Ti140": "O120 1.80, O137 1.84, O138 1.85, O134 1.94, O128 2.07", "Ti141": "F148 1.76, F151 2.00, F144 2.04, O134 1.86, O130 1.89, O117 2.06"}, "gap_eV": {"r²SCAN+rVV10": 2.94, "HSE06-D3(BJ)": 4.1}, "dipole_e_Å": 0.5, "positions_Å": "O118 18.85 7.41 17.59; Ti123 9.31 3.95 18.30; Ti124 18.87 9.12 18.12; O131 7.54 3.99 18.49; O138 16.89 5.73 19.19; Ti140 15.12 6.24 19.05; Ti141 11.41 6.06 19.31; F151 9.44 5.80 19.01"}, {"state": "TiCl₄", "formula": "TiCl₄", "bonded_neighbours_Å": {"Ti1": "Cl3 2.17, Cl4 2.17, Cl5 2.17, Cl2 2.17"}, "bader_charges_e": {"Ti1": 2.03, "Cl2": -0.51, "Cl3": -0.51, "Cl4": -0.51, "Cl5": -0.51}, "homo_lumo_gap_eV": {"r²SCAN+rVV10": 4.08, "HSE06-D3(BJ)": 5.12}, "positions_Å": "Ti1 8.07 8.01 7.99; Cl2 9.58 6.68 7.18; Cl3 6.42 6.84 8.79; Cl4 8.94 9.21 9.58; Cl5 7.33 9.32 6.42"}, {"state": "TiF₄", "formula": "TiF₄", "bonded_neighbours_Å": {"Ti1": "F4 1.75, F5 1.75, F3 1.75, F2 1.75"}, "bader_charges_e": {"Ti1": 2.42, "F5": -0.61}}, {"state": "SiCl₄", "formula": "SiCl₄", "bonded_neighbours_Å": {"Si1": "Cl3 2.02, Cl2 2.02, Cl5 2.02, Cl4 2.02"}, "bader_charges_e": {"Si1": 3.03, "Cl5": -0.76}}, {"state": "SiFCl₃", "formula": "SiCl₃F", "bonded_neighbours_Å": {"Si1": "F2 1.57, Cl3 2.01, Cl4 2.01, Cl5 2.01"}, "bader_charges_e": {"Si1": 3.14, "F2": -0.86, "Cl5": -0.76}}]}, "run_times": ["r²SCAN+rVV10 relaxation in our DFT code, with the learned potential PET-MAD choosing the steps, 23 runs (151 to 156 atoms): 120 to 807 s each on 16 vCPUs (AMD EPYC, AMD EPYC 9755, Intel Xeon).", "r²SCAN+rVV10 single point in our DFT code, with a search for lower electronic states, 23 runs (151 to 156 atoms): 358 to 902 s each on 16 vCPUs (AMD EPYC, AMD EPYC 9755, Intel Xeon).", "search for low forms with the learned potential PET-MAD and D3(BJ), 11 runs (151 to 156 atoms): 1,284 to 4,869 s each on 16 vCPUs (AMD EPYC, Intel Xeon).", "search for low forms with the learned potential PET-MAD and D3(BJ) (156 atoms): 3,564 s on 32 vCPUs (AMD EPYC).", "rev-vdW-DF2 single point in our DFT code, with a search for lower electronic states, 5 runs (151 to 156 atoms): 221 to 424 s each on 16 vCPUs (AMD EPYC, AMD EPYC 9755, Intel Xeon).", "RPBE single point in our DFT code, with a search for lower electronic states, 5 runs (151 to 156 atoms): 210 to 353 s each on 16 vCPUs (AMD EPYC, AMD EPYC 9755, Intel Xeon).", "HSE06-D3(BJ) single point in our DFT code, with a search for lower electronic states (156 atoms): 48 s on one H200.", "ωB97M-V single point in our DFT code, with a search for lower electronic states (156 atoms): 125 s on one H200.", "HSE06-D3(BJ) single point in our DFT code, with a search for lower electronic states, 2 runs (156 atoms): 2,256 to 2,449 s each on 32 vCPUs (AMD EPYC 9755).", "ωB97M-V single point in our DFT code, with a search for lower electronic states, 2 runs (156 atoms): 7,354 to 7,462 s each on 32 vCPUs (AMD EPYC 9755, Intel Xeon).", "search for a molecule's low forms with the learned potential OrbMol-v2, 6 runs (2 to 5 atoms): 9 to 18 s each on 8 vCPUs (AMD EPYC, Intel Xeon).", "r²SCAN+rVV10 relaxation of a molecule in our DFT code, with the learned potential OrbMol-v2 choosing the steps, 6 runs (2 to 5 atoms): 12 to 35 s each on 16 vCPUs (AMD EPYC).", "r²SCAN+rVV10 single point of a molecule in our DFT code, with a search for lower electronic states, 6 runs (2 to 5 atoms): 31 to 60 s each on 8 vCPUs (AMD EPYC).", "rev-vdW-DF2 single point of a molecule in our DFT code, with a search for lower electronic states, 6 runs (2 to 5 atoms): 18 to 32 s each on 8 vCPUs (AMD EPYC).", "RPBE single point of a molecule in our DFT code, with a search for lower electronic states, 6 runs (2 to 5 atoms): 9 to 19 s each on 8 vCPUs (AMD EPYC).", "HSE06-D3(BJ) single point of a molecule in our DFT code, with a search for lower electronic states, 4 runs (2 to 5 atoms): 17 to 28 s each on 8 vCPUs (AMD EPYC).", "ωB97M-V single point of a molecule in our DFT code, with a search for lower electronic states, 4 runs (2 to 5 atoms): 60 to 99 s each on 8 vCPUs (AMD EPYC).", "HSE06-D3(BJ) single point in our DFT code, with a search for lower electronic states, 2 runs (151 atoms): 55 s each on one H100.", "ωB97M-V single point in our DFT code, with a search for lower electronic states, 2 runs (151 atoms): 136 to 137 s each on one H100.", "HSE06-D3(BJ) single point of a molecule in our DFT code, with a search for lower electronic states (5 atoms): 10 s on one H100.", "ωB97M-V single point of a molecule in our DFT code, with a search for lower electronic states, 2 runs (5 atoms): 10 to 16 s each on one H200.", "HSE06-D3(BJ) single point of a molecule in our DFT code, with a search for lower electronic states (5 atoms): 11 s on one H200."]}